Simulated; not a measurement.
{"material": "amorphous TiO₂ on 3C-SiC", "family": "amorphous insulators on silicon, germanium and other cubic channels", "design": {"channel": "3C-SiC", "host": "Ti", "guest": null, "share": 0.4, "nitrogen": 0}, "what": "one periodic stack of amorphous TiO₂ and 3C-SiC(001), with two interfaces", "formula": "Ti28C60O76Si70", "method": "A stack is periodic, with two abrupt interfaces on 3C-SiC(001), and has no native oxide, interlayer, hydrogen or fixed charge. Both of the channel's faces end in Si. The insulator has just enough extra anions to take the electrons of the faces' cut bonds. The insulator was melted and quenched between the faces by the learned potential PET-MAD, with every mass set to 25 u, under restraints that keep the channel whole, its back bonds free of anions, the anions apart and the film unpolarised. Then r²SCAN relaxed it for up to about eight steps at one k-point, with the channel's inner planes held, and lined up the two sides by the potentials at their atoms. The insulator's edges are medians over 6 cells of the glass alone, which PET-MAD quenched and r²SCAN relaxed. They are from PBE0 with 1/ε∞ of exact exchange, in one snapshot of PET-MAD's zero-point and 300 K vibrations. The channel's edges are HSE06's at r²SCAN's lattice, with the valence edge raised as spin–orbit coupling raises r²SCAN's. The code is our DFT code, but for the channel's lattice and spin–orbit shift and the glass's ε∞, which are VASP's.", "check_against_measurements": {"summary": "This method failed its check, against internal photoemission from one group on 12 channels and photoemission from seven groups on silicon. Between channels, a change in the insulator's conduction edge over the channel's valence edge was 0.68 eV off (root mean square), where 0.5 was allowed and predicting no change gives 0.70. A change of insulator was 0.69 eV off for electrons, against 0.64, and 0.87 for holes, against 0.92. Without silica, both were about twice as far off as predicting no change. Against internal photoemission, the conduction edges of insulators other than silica lay 0.5 eV too low on silicon, on average, and 0.5 eV too high on germanium. Barriers for holes were 0.7 eV too high on average, and Al₂O₃'s and HfO₂'s on silicon 0.9 to 2.3 eV too high. Nine of the alloy channels weren't compared, SiGe among them. The channel's gap, which the barrier for electrons subtracts, is unchecked, as are the density, the permittivity and the bonds.", "properties": {}}, "caveats": ["The potential feels no long-range field, and it sets where the ions near the interface end up, and so the interface's dipole. Melting eight pairs again in r²SCAN moved their mean barriers by up to 0.7 eV, and the standard errors leave that out.", "A stack has a gap if r²SCAN gives it over 0.3 eV at its one k-point. The others are averaged in, and the mean is unsound if they are the majority.", "By our own rule, a cell is partly crystallised if its cations' strongest Bragg peak is over half a perfect crystal's. Glassy ones have 0.15 to 0.4 of it, and some lie between.", "The hybrid's gaps of these glasses can miss those of real films by about 2 eV either way. Silica's is 9.9 eV against a measured 8.9 (Afanas'ev and Stesmans, 2000)."], "this_stack": {"electron_barrier_ev": 0.689, "hole_barrier_ev": 1.75, "r2scan_gap_at_one_k_point_ev": 1.798}, "mean_of_all_stacks": {"electron_barrier_ev": 0.637, "hole_barrier_ev": 1.802, "percent_with_a_gap": 90.0}, "partly_crystallised": false, "strongest_bragg_peak_of_the_cations": 0.276, "mean_atom_of_the_channel_faces": {"bonds_to_insulator_anions": 2.0, "bonds_to_insulator_cations": 0.0, "bonds_along_the_face": 0.0, "share_with_under_four_bonds": 0.0}, "largest_force_left_ev_angstrom": 0.115, "quench_ps": 14.1, "structure_from_learned_potential": {"lattice_angstrom": [[8.708, 4.354, 0.0], [-4.354, 8.708, 0.0], [0.0, 0.0, 29.334]], "sites_fractional": [["Si", 0.0139, 0.0031, 0.4411], ["Si", 0.2924, 0.0975, 0.4413], ["Si", 0.2172, 0.4071, 0.441], ["Si", 0.5031, 0.5021, 0.444], ["Si", 0.36, 0.7965, 0.4478], ["Si", 0.7321, 0.9061, 0.449], ["Si", 0.5743, 0.1976, 0.446], ["Si", 0.9368, 0.2993, 0.4506], ["Si", 0.7961, 0.5969, 0.4445], ["Si", 0.0821, 0.6927, 0.4412], ["C", 0.2532, 0.251, 0.4059], ["C", 0.3431, 0.9457, 0.4071], ["C", 0.4462, 0.6564, 0.4109], ["C", 0.5475, 0.3495, 0.4076], ["C", 0.6512, 0.0492, 0.4123], ["C", 0.7504, 0.7523, 0.4096], ["C", 0.8519, 0.4419, 0.4117], ["C", 0.9571, 0.1543, 0.4079], ["C", 0.0489, 0.8486, 0.4056], ["C", 0.1498, 0.5499, 0.4054], ["Si", 0.1022, 0.2021, 0.3697], ["Si", 0.1979, 0.8982, 0.3692], ["Si", 0.3002, 0.6022, 0.3705], ["Si", 0.4015, 0.3003, 0.3696], ["Si", 0.5003, 0.9964, 0.3724], ["Si", 0.598, 0.704, 0.3726], ["Si", 0.7018, 0.3964, 0.3724], ["Si", 0.8011, 0.1031, 0.3725], ["Si", 0.898, 0.8002, 0.3702], ["Si", 0.9985, 0.4968, 0.371], ["C", 0.15, 0.05, 0.334], ["C", 0.45, 0.15, 0.334], ["C", 0.35, 0.45, 0.334], ["C", 0.65, 0.55, 0.334], ["C", 0.55, 0.85, 0.334], ["C", 0.85, 0.95, 0.334], ["C", 0.75, 0.25, 0.334], ["C", 0.05, 0.35, 0.334], ["C", 0.95, 0.65, 0.334], ["C", 0.25, 0.75, 0.334], ["Si", 0.0, 0.0, 0.2969], ["Si", 0.3, 0.1, 0.2969], ["Si", 0.2, 0.4, 0.2969], ["Si", 0.5, 0.5, 0.2969], ["Si", 0.4, 0.8, 0.2969], ["Si", 0.7, 0.9, 0.2969], ["Si", 0.6, 0.2, 0.2969], ["Si", 0.9, 0.3, 0.2969], ["Si", 0.8, 0.6, 0.2969], ["Si", 0.1, 0.7, 0.2969], ["C", 0.25, 0.25, 0.2598], ["C", 0.35, 0.95, 0.2598], ["C", 0.45, 0.65, 0.2598], ["C", 0.55, 0.35, 0.2598], ["C", 0.65, 0.05, 0.2598], ["C", 0.75, 0.75, 0.2598], ["C", 0.85, 0.45, 0.2598], ["C", 0.95, 0.15, 0.2598], ["C", 0.05, 0.85, 0.2598], ["C", 0.15, 0.55, 0.2598], ["Si", 0.1, 0.2, 0.2226], ["Si", 0.2, 0.9, 0.2226], ["Si", 0.3, 0.6, 0.2226], ["Si", 0.4, 0.3, 0.2226], ["Si", 0.5, 1.0, 0.2226], ["Si", 0.6, 0.7, 0.2226], ["Si", 0.7, 0.4, 0.2226], ["Si", 0.8, 0.1, 0.2226], ["Si", 0.9, 0.8, 0.2226], ["Si", 1.0, 0.5, 0.2226], ["C", 0.15, 0.05, 0.1855], ["C", 0.45, 0.15, 0.1855], ["C", 0.35, 0.45, 0.1855], ["C", 0.65, 0.55, 0.1855], ["C", 0.55, 0.85, 0.1855], ["C", 0.85, 0.95, 0.1855], ["C", 0.75, 0.25, 0.1855], ["C", 0.05, 0.35, 0.1855], ["C", 0.95, 0.65, 0.1855], ["C", 0.25, 0.75, 0.1855], ["Si", 0.0, 0.0, 0.1484], ["Si", 0.3, 0.1, 0.1484], ["Si", 0.2, 0.4, 0.1484], ["Si", 0.5, 0.5, 0.1484], ["Si", 0.4, 0.8, 0.1484], ["Si", 0.7, 0.9, 0.1484], ["Si", 0.6, 0.2, 0.1484], ["Si", 0.9, 0.3, 0.1484], ["Si", 0.8, 0.6, 0.1484], ["Si", 0.1, 0.7, 0.1484], ["C", 0.25, 0.25, 0.1113], ["C", 0.35, 0.95, 0.1113], ["C", 0.45, 0.65, 0.1113], ["C", 0.55, 0.35, 0.1113], ["C", 0.65, 0.05, 0.1113], ["C", 0.75, 0.75, 0.1113], ["C", 0.85, 0.45, 0.1113], ["C", 0.95, 0.15, 0.1113], ["C", 0.05, 0.85, 0.1113], ["C", 0.15, 0.55, 0.1113], ["Si", 0.0973, 0.2004, 0.0732], ["Si", 0.1997, 0.9007, 0.0755], ["Si", 0.3003, 0.6012, 0.0739], ["Si", 0.4026, 0.3033, 0.0727], ["Si", 0.4985, 0.0041, 0.0755], ["Si", 0.598, 0.7034, 0.0755], ["Si", 0.6985, 0.4009, 0.0712], ["Si", 0.7991, 0.102, 0.0737], ["Si", 0.9008, 0.7992, 0.0761], ["Si", 0.9962, 0.4968, 0.0725], ["C", 0.151, 0.048, 0.0383], ["C", 0.4498, 0.1505, 0.037], ["C", 0.3539, 0.4548, 0.0337], ["C", 0.6476, 0.5596, 0.0367], ["C", 0.5466, 0.8552, 0.04], ["C", 0.8526, 0.9478, 0.04], ["C", 0.744, 0.2474, 0.0316], ["C", 0.0413, 0.3462, 0.0324], ["C", 0.9483, 0.6522, 0.0383], ["C", 0.2477, 0.7531, 0.0385], ["Si", 0.0051, 0.9834, 0.0032], ["Si", 0.2976, 0.1049, 0.0017], ["Si", 0.1981, 0.4011, 0.9997], ["Si", 0.497, 0.5381, 0.997], ["Si", 0.3936, 0.8184, 0.0034], ["Si", 0.7, 0.9005, 0.0057], ["Si", 0.5938, 0.1743, 0.9945], ["Si", 0.8947, 0.266, 0.9907], ["Si", 0.7949, 0.626, 0.0014], ["Si", 0.0995, 0.6967, 0.0023], ["Ti", 0.8332, 0.7565, 0.6501], ["O", 0.669, 0.8727, 0.499], ["O", 0.8576, 0.5122, 0.8012], ["O", 0.881, 0.9561, 0.4699], ["O", 0.005, 0.5682, 0.8819], ["Ti", 0.4898, 0.7096, 0.6289], ["O", 0.5463, 0.4453, 0.8671], ["O", 0.0518, 0.841, 0.9756], ["O", 0.7766, 0.9099, 0.6205], ["O", 0.9524, 0.2681, 0.7247], ["Ti", 0.705, 0.9323, 0.8434], ["O", 0.9749, 0.9885, 0.767], ["O", 0.9105, 0.145, 0.5856], ["O", 0.1718, 0.7817, 0.732], ["O", 0.8329, 0.5288, 0.9604], ["O", 0.0658, 0.728, 0.8112], ["O", 0.4297, 0.1407, 0.4697], ["O", 0.3645, 0.7911, 0.6726], ["O", 0.4007, 0.3263, 0.6108], ["O", 0.5744, 0.1047, 0.5566], ["O", 0.7017, 0.0462, 0.7953], ["O", 0.0301, 0.5432, 0.736], ["Ti", 0.0323, 0.8972, 0.7102], ["O", 0.1488, 0.3609, 0.5624], ["O", 0.7495, 0.7787, 0.8019], ["O", 0.9617, 0.1168, 0.9732], ["Ti", 0.6313, 0.4311, 0.8051], ["Ti", 0.2038, 0.6702, 0.6721], ["Ti", 0.8238, 0.1378, 0.7623], ["Ti", 0.8098, 0.0805, 0.6387], ["O", 0.3578, 0.4524, 0.4699], ["Ti", 0.4397, 0.333, 0.9021], ["O", 0.3458, 0.9597, 0.9754], ["Ti", 0.6571, 0.2857, 0.6944], ["O", 0.9009, 0.2285, 0.4995], ["O", 0.8268, 0.2984, 0.9398], ["Ti", 0.2438, 0.4353, 0.6115], ["O", 0.3887, 0.0454, 0.7696], ["Ti", 0.3892, 0.9569, 0.7123], ["O", 0.1526, 0.0517, 0.47], ["Ti", 0.0439, 0.9095, 0.8217], ["O", 0.0591, 0.2738, 0.8873], ["O", 0.6481, 0.5524, 0.4701], ["Ti", 0.5318, 0.9301, 0.5352], ["O", 0.5223, 0.2263, 0.9483], ["Ti", 0.8744, 0.224, 0.8792], ["O", 0.7072, 0.304, 0.7598], ["Ti", 0.1077, 0.1891, 0.6964], ["Ti", 0.9792, 0.3906, 0.7752], ["O", 0.7498, 0.4232, 0.6695], ["O", 0.2105, 0.2835, 0.7376], ["O", 0.1461, 0.5512, 0.9761], ["O", 0.2802, 0.0984, 0.5777], ["Ti", 0.7162, 0.4723, 0.9121], ["Ti", 0.7582, 0.2219, 0.5414], ["O", 0.2888, 0.4437, 0.9061], ["Ti", 0.4497, 0.1514, 0.6085], ["O", 0.0824, 0.3651, 0.4695], ["O", 0.5067, 0.8464, 0.5887], ["Ti", 0.1579, 0.6171, 0.7681], ["Ti", 0.1131, 0.1883, 0.5797], ["O", 0.3107, 0.6185, 0.6158], ["O", 0.2168, 0.7344, 0.4702], ["O", 0.6563, 0.1989, 0.6305], ["O", 0.4389, 0.6831, 0.9746], ["O", 0.9295, 0.2287, 0.8104], ["O", 0.4399, 0.0641, 0.6651], ["O", 0.7605, 0.387, 0.5629], ["O", 0.1445, 0.4528, 0.8086], ["O", 0.778, 0.0692, 0.8805], ["O", 0.7438, 0.7679, 0.9762], ["O", 0.9731, 0.0474, 0.6718], ["O", 0.9418, 0.6471, 0.47], ["O", 0.9084, 0.861, 0.861], ["O", 0.2478, 0.2504, 0.9751], ["O", 0.3907, 0.1956, 0.8635], ["O", 0.6533, 0.6964, 0.6676], ["O", 0.6583, 0.0303, 0.9751], ["O", 0.6087, 0.574, 0.7664], ["Ti", 0.8833, 0.6621, 0.8443], ["O", 0.7372, 0.6339, 0.8813], ["O", 0.7428, 0.1084, 0.7032], ["Ti", 0.1313, 0.4355, 0.8741], ["O", 0.0474, 0.7746, 0.6567], ["O", 0.46, 0.3621, 0.7924], ["O", 0.7619, 0.3589, 0.8602], ["Ti", 0.3817, 0.036, 0.8312], ["Ti", 0.724, 0.4964, 0.6121], ["O", 0.6568, 0.2537, 0.4885], ["O", 0.5427, 0.8556, 0.7358], ["O", 0.561, 0.565, 0.5963], ["Ti", 0.3645, 0.3872, 0.7418], ["O", 0.4102, 0.8638, 0.495], ["O", 0.8585, 0.623, 0.6084], ["O", 0.1449, 0.2456, 0.638], ["O", 0.5583, 0.4692, 0.9512], ["O", 0.8531, 0.7987, 0.7138], ["Ti", 0.6768, 0.7398, 0.7442], ["O", 0.4795, 0.336, 0.6975], ["O", 0.1436, 0.4949, 0.659], ["O", 0.5214, 0.9249, 0.853], ["O", 0.2056, 0.9707, 0.842], ["O", 0.1952, 0.0211, 0.7062], ["O", 0.3082, 0.5661, 0.7307]]}, "structure_after_r2scan": {"lattice_angstrom": [[8.708, 4.354, 0.0], [-4.354, 8.708, 0.0], [0.0, 0.0, 29.334]], "sites_fractional": [["Si", 0.0146, 0.0034, 0.4405], ["Si", 0.2919, 0.0978, 0.4412], ["Si", 0.2169, 0.4069, 0.4414], ["Si", 0.5034, 0.5022, 0.4443], ["Si", 0.3623, 0.7967, 0.4482], ["Si", 0.734, 0.905, 0.4478], ["Si", 0.5744, 0.1962, 0.4485], ["Si", 0.9395, 0.2996, 0.4478], ["Si", 0.7975, 0.5969, 0.4445], ["Si", 0.084, 0.6936, 0.4413], ["C", 0.2531, 0.2514, 0.406], ["C", 0.3444, 0.9457, 0.4077], ["C", 0.4472, 0.6565, 0.4111], ["C", 0.5496, 0.3481, 0.4091], ["C", 0.6517, 0.0497, 0.4131], ["C", 0.7513, 0.7513, 0.4092], ["C", 0.8528, 0.4421, 0.4114], ["C", 0.9587, 0.1536, 0.4066], ["C", 0.0499, 0.8485, 0.4056], ["C", 0.1505, 0.5501, 0.4058], ["Si", 0.1035, 0.2023, 0.3693], ["Si", 0.199, 0.898, 0.3694], ["Si", 0.3005, 0.6025, 0.3707], ["Si", 0.4025, 0.3, 0.3702], ["Si", 0.5006, 0.997, 0.3726], ["Si", 0.5986, 0.7036, 0.3725], ["Si", 0.7017, 0.3962, 0.3726], ["Si", 0.8015, 0.1029, 0.3724], ["Si", 0.899, 0.8003, 0.3702], ["Si", 0.9998, 0.4973, 0.371], ["C", 0.15, 0.05, 0.334], ["C", 0.45, 0.15, 0.334], ["C", 0.35, 0.45, 0.334], ["C", 0.65, 0.55, 0.334], ["C", 0.55, 0.85, 0.334], ["C", 0.85, 0.95, 0.334], ["C", 0.75, 0.25, 0.334], ["C", 0.05, 0.35, 0.334], ["C", 0.95, 0.65, 0.334], ["C", 0.25, 0.75, 0.334], ["Si", 0.0, 0.0, 0.2969], ["Si", 0.3, 0.1, 0.2969], ["Si", 0.2, 0.4, 0.2969], ["Si", 0.5, 0.5, 0.2969], ["Si", 0.4, 0.8, 0.2969], ["Si", 0.7, 0.9, 0.2969], ["Si", 0.6, 0.2, 0.2969], ["Si", 0.9, 0.3, 0.2969], ["Si", 0.8, 0.6, 0.2969], ["Si", 0.1, 0.7, 0.2969], ["C", 0.25, 0.25, 0.2598], ["C", 0.35, 0.95, 0.2598], ["C", 0.45, 0.65, 0.2598], ["C", 0.55, 0.35, 0.2598], ["C", 0.65, 0.05, 0.2598], ["C", 0.75, 0.75, 0.2598], ["C", 0.85, 0.45, 0.2598], ["C", 0.95, 0.15, 0.2598], ["C", 0.05, 0.85, 0.2598], ["C", 0.15, 0.55, 0.2598], ["Si", 0.1, 0.2, 0.2226], ["Si", 0.2, 0.9, 0.2226], ["Si", 0.3, 0.6, 0.2226], ["Si", 0.4, 0.3, 0.2226], ["Si", 0.5, 1.0, 0.2226], ["Si", 0.6, 0.7, 0.2226], ["Si", 0.7, 0.4, 0.2226], ["Si", 0.8, 0.1, 0.2226], ["Si", 0.9, 0.8, 0.2226], ["Si", 1.0, 0.5, 0.2226], ["C", 0.15, 0.05, 0.1855], ["C", 0.45, 0.15, 0.1855], ["C", 0.35, 0.45, 0.1855], ["C", 0.65, 0.55, 0.1855], ["C", 0.55, 0.85, 0.1855], ["C", 0.85, 0.95, 0.1855], ["C", 0.75, 0.25, 0.1855], ["C", 0.05, 0.35, 0.1855], ["C", 0.95, 0.65, 0.1855], ["C", 0.25, 0.75, 0.1855], ["Si", 0.0, 0.0, 0.1484], ["Si", 0.3, 0.1, 0.1484], ["Si", 0.2, 0.4, 0.1484], ["Si", 0.5, 0.5, 0.1484], ["Si", 0.4, 0.8, 0.1484], ["Si", 0.7, 0.9, 0.1484], ["Si", 0.6, 0.2, 0.1484], ["Si", 0.9, 0.3, 0.1484], ["Si", 0.8, 0.6, 0.1484], ["Si", 0.1, 0.7, 0.1484], ["C", 0.25, 0.25, 0.1113], ["C", 0.35, 0.95, 0.1113], ["C", 0.45, 0.65, 0.1113], ["C", 0.55, 0.35, 0.1113], ["C", 0.65, 0.05, 0.1113], ["C", 0.75, 0.75, 0.1113], ["C", 0.85, 0.45, 0.1113], ["C", 0.95, 0.15, 0.1113], ["C", 0.05, 0.85, 0.1113], ["C", 0.15, 0.55, 0.1113], ["Si", 0.0978, 0.1991, 0.0734], ["Si", 0.2, 0.8996, 0.0755], ["Si", 0.3012, 0.6006, 0.0737], ["Si", 0.4031, 0.3022, 0.0728], ["Si", 0.4991, 0.0027, 0.0754], ["Si", 0.5982, 0.7023, 0.0754], ["Si", 0.6989, 0.4002, 0.0716], ["Si", 0.7993, 0.1006, 0.0739], ["Si", 0.9011, 0.7989, 0.0761], ["Si", 0.9969, 0.4965, 0.0729], ["C", 0.1508, 0.0465, 0.0385], ["C", 0.4502, 0.1493, 0.0371], ["C", 0.3557, 0.4535, 0.0338], ["C", 0.6484, 0.5578, 0.0367], ["C", 0.5473, 0.8537, 0.04], ["C", 0.8527, 0.9467, 0.04], ["C", 0.7443, 0.2465, 0.0323], ["C", 0.042, 0.3451, 0.033], ["C", 0.9498, 0.6516, 0.0386], ["C", 0.2485, 0.7521, 0.0384], ["Si", 0.0054, 0.9816, 0.0035], ["Si", 0.2978, 0.1024, 0.0024], ["Si", 0.1995, 0.3994, 0.0006], ["Si", 0.499, 0.5363, 0.9967], ["Si", 0.3947, 0.8162, 0.0035], ["Si", 0.7007, 0.8985, 0.0058], ["Si", 0.5953, 0.1728, 0.9955], ["Si", 0.8969, 0.2643, 0.993], ["Si", 0.7966, 0.6244, 0.0025], ["Si", 0.1005, 0.6955, 0.0025], ["Ti", 0.8368, 0.7452, 0.6474], ["O", 0.6761, 0.8658, 0.4984], ["O", 0.8692, 0.5114, 0.8068], ["O", 0.8817, 0.9559, 0.469], ["O", 0.0237, 0.5716, 0.8865], ["Ti", 0.512, 0.674, 0.6289], ["O", 0.5614, 0.4355, 0.8645], ["O", 0.0521, 0.8397, 0.9758], ["O", 0.7871, 0.9133, 0.6245], ["O", 0.025, 0.2231, 0.7369], ["Ti", 0.7197, 0.924, 0.8435], ["O", 0.9973, 0.9577, 0.7649], ["O", 0.9365, 0.1311, 0.5825], ["O", 0.1723, 0.7292, 0.7219], ["O", 0.8395, 0.5238, 0.9624], ["O", 0.0946, 0.7117, 0.8091], ["O", 0.427, 0.1404, 0.4704], ["O", 0.3868, 0.7651, 0.671], ["O", 0.4143, 0.3063, 0.6164], ["O", 0.581, 0.0789, 0.5663], ["O", 0.7213, 0.0378, 0.7948], ["O", 0.0433, 0.4915, 0.7383], ["Ti", 0.0483, 0.8708, 0.7064], ["O", 0.1709, 0.3392, 0.5638], ["O", 0.7649, 0.7681, 0.8027], ["O", 0.9626, 0.1156, 0.9736], ["Ti", 0.6691, 0.4201, 0.81], ["Ti", 0.2156, 0.6749, 0.6578], ["Ti", 0.8627, 0.1125, 0.7657], ["Ti", 0.8453, 0.079, 0.6412], ["O", 0.3579, 0.4526, 0.47], ["Ti", 0.4508, 0.3278, 0.901], ["O", 0.3466, 0.958, 0.9758], ["Ti", 0.7252, 0.3054, 0.6966], ["O", 0.8974, 0.2191, 0.4945], ["O", 0.8273, 0.294, 0.9418], ["Ti", 0.2647, 0.4156, 0.613], ["O", 0.4131, 0.0274, 0.7692], ["Ti", 0.421, 0.9377, 0.7135], ["O", 0.1524, 0.0513, 0.4698], ["Ti", 0.0702, 0.8921, 0.8206], ["O", 0.0655, 0.2711, 0.8957], ["O", 0.6496, 0.5513, 0.4701], ["Ti", 0.5439, 0.9093, 0.5369], ["O", 0.5275, 0.2268, 0.9484], ["Ti", 0.8887, 0.2039, 0.8835], ["O", 0.7893, 0.308, 0.7617], ["Ti", 0.1601, 0.1647, 0.7004], ["Ti", 0.9803, 0.3735, 0.7805], ["O", 0.8213, 0.4447, 0.6747], ["O", 0.3006, 0.2597, 0.7237], ["O", 0.148, 0.5491, 0.9768], ["O", 0.2878, 0.0651, 0.5855], ["Ti", 0.7281, 0.4614, 0.9153], ["Ti", 0.777, 0.218, 0.5404], ["O", 0.3031, 0.4397, 0.9065], ["Ti", 0.4494, 0.1257, 0.6103], ["O", 0.0813, 0.3647, 0.4698], ["O", 0.5412, 0.7945, 0.5845], ["Ti", 0.1736, 0.5854, 0.7673], ["Ti", 0.126, 0.1728, 0.5849], ["O", 0.3273, 0.5995, 0.6068], ["O", 0.2181, 0.7367, 0.4705], ["O", 0.7325, 0.2407, 0.6306], ["O", 0.44, 0.681, 0.9746], ["O", 0.9498, 0.1868, 0.8188], ["O", 0.478, 0.0469, 0.6666], ["O", 0.8009, 0.3876, 0.5559], ["O", 0.1418, 0.4276, 0.8141], ["O", 0.7843, 0.0505, 0.8845], ["O", 0.7456, 0.7651, 0.9766], ["O", 0.0099, 0.0324, 0.6693], ["O", 0.9431, 0.6476, 0.4696], ["O", 0.9325, 0.8544, 0.8597], ["O", 0.2488, 0.2485, 0.9764], ["O", 0.3993, 0.1933, 0.8615], ["O", 0.6636, 0.6933, 0.6696], ["O", 0.6585, 0.0289, 0.9756], ["O", 0.6294, 0.5518, 0.7666], ["Ti", 0.9008, 0.6564, 0.8488], ["O", 0.7525, 0.6236, 0.8832], ["O", 0.7841, 0.1143, 0.7037], ["Ti", 0.139, 0.4288, 0.8784], ["O", 0.0553, 0.7736, 0.6474], ["O", 0.5354, 0.3036, 0.7881], ["O", 0.7827, 0.3446, 0.8631], ["Ti", 0.4005, 0.03, 0.831], ["Ti", 0.7602, 0.458, 0.6128], ["O", 0.6463, 0.2398, 0.4955], ["O", 0.5613, 0.831, 0.7385], ["O", 0.5875, 0.5125, 0.6076], ["Ti", 0.4352, 0.3759, 0.7431], ["O", 0.4164, 0.8589, 0.4965], ["O", 0.8581, 0.6179, 0.6042], ["O", 0.1536, 0.2436, 0.6413], ["O", 0.5642, 0.4702, 0.9502], ["O", 0.875, 0.7744, 0.7121], ["Ti", 0.6995, 0.7181, 0.7459], ["O", 0.5521, 0.3685, 0.6955], ["O", 0.1822, 0.4957, 0.664], ["O", 0.5363, 0.9187, 0.8531], ["O", 0.229, 0.9593, 0.8418], ["O", 0.2245, 0.9822, 0.708], ["O", 0.348, 0.5377, 0.7569]]}, "definitions": "The barrier for holes is the channel's valence edge less the insulator's, and that for electrons is the insulator's conduction edge less the channel's. By our own rule, the glass's valence edge passes over one filled level for every 20 anions, which in oxides usually puts it 0.2 to 0.7 eV under the highest, and with nitrogen can put it further. Its conduction edge passes over up to as many empty levels that are spread over fewer than ten atoms.", "run_times": ["r²SCAN and HSE06 on the channel's crystal in our DFT code (8 atoms): 9 s on 16 vCPUs (AMD EPYC).", "melt, quench and vibrations of the glass with PET-MAD, 6 runs (105 atoms): 1,273 to 3,228 s each on 4 vCPUs (AMD EPYC, Intel Xeon).", "r²SCAN relaxation of the glass in our DFT code, 6 runs (105 atoms): 143 to 1,404 s each on 16 vCPUs (AMD EPYC, Intel Xeon).", "levels of the glass in our DFT code, once with HSE06 and twice with dielectric-dependent PBE0, 6 runs (105 atoms): 282 to 732 s each on 16 vCPUs (AMD EPYC).", "melt and quench of the insulator on the channel with PET-MAD, 10 runs (234 atoms): 1,028 to 2,105 s each on 16 vCPUs (AMD EPYC, Intel Xeon).", "r²SCAN relaxation of the stack in our DFT code, 10 runs (234 atoms): 140 to 451 s each on 16 vCPUs (Intel Xeon)."]}